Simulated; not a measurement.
{"formula": "CaB2O4", "space_group": "Pbcn", "property": "electronic permittivity and Born charges", "method": {"name": "HSE06 perturbation theory, with the ions held, on the structure from r²SCAN", "program": "dft", "known_error": "In our tests of HSE06 on 19 crystals without moments, the electronic permittivity was typically 2% from the measured one, and at worst 35% too low."}, "notes": ["The indices and the reflectance, at normal incidence, hold well below the gap and above the vibrations, and the polarisability is by Clausius and Mossotti's relation. A single permittivity is a mean over directions, and the single index and the reflectance follow from the mean electronic permittivity. The principal indices are listed lowest first, and the birefringence is their spread.", "Tensors have x along a and y in the plane of a and b, and a Born tensor is that of the atom at its site's listed position, with a row for each direction of the field. An element's sites are numbered in the structure's order.", "The structure's stability wasn't tested in HSE06.", "The remaining notes are on the crystal's structure and ground state.", "A real form can lie above another if it is made at high pressure or temperature. DFT can also misrank two forms, as r²SCAN puts rutile above anatase, and hcp Co above bcc.", "The gap in r²SCAN is typically 20 to 30% too narrow, by our tests."], "caution": "The crystal's structure or ground state is in some doubt; see the notes after the results.", "structure": {"cell": {"a": 11.601, "b": 4.284, "c": 6.19}, "sites": [["Ca", "4c", 0, 0.2258, 0.25], ["B", "8d", 0.1924, 0.3287, 0.6263], ["O", "8d", 0.0864, 0.2278, 0.5906], ["O", "8d", 0.2079, 0.3482, 0.1493]], "relaxed_in": "r²SCAN", "starting_structure": "a measured one from the Crystallography Open Database"}, "values": {"electronic_permittivity": 2.64, "refractive_index": 1.62, "principal_refractive_indices": [1.545, 1.651, 1.674], "birefringence": 0.129, "reflectance_below_the_gap": 0.057, "electronic_polarisability_Å3_per_formula_unit": 6.49, "electronic_permittivity_tensor": [[2.8, 0, 0], [0, 2.72, 0], [0, 0, 2.39]], "born_charges_e": [{"site": "Ca", "mean": 2.44, "tensor": [[2.59, 0, 0.06], [0, 2.35, 0], [-0.07, 0, 2.4]]}, {"site": "B", "mean": 2.18, "tensor": [[2.79, 0.26, 0.34], [-0.2, 2.78, 0.1], [0.32, 0.11, 0.98]]}, {"site": "O1", "mean": -1.74, "tensor": [[-2.26, -0.37, -0.26], [-0.28, -1.59, -0.01], [-0.18, -0.01, -1.38]]}, {"site": "O2", "mean": -1.66, "tensor": [[-1.82, 0.67, 0.11], [0.69, -2.37, 0.08], [0.12, 0.07, -0.8]]}]}, "ground_state": {"method": "r²SCAN", "program": "dft", "energy_above_hull_meV_per_atom": 22, "magnetic_order": "none"}, "notes_on_the_results": {"notes": ["The remaining notes are on the crystal's structure and ground state.", "The crystal lies 22 meV per atom above another structure of this formula, a measured one (COD 9009534) in space group Pccn."]}, "run_times": {"this_property": ["HSE06 single point (28 atoms, 8 k-points): 15 s on 16 vCPUs (AMD EPYC).", "HSE06 DFPT permittivity and Born charges with their ground state (28 atoms, 8 k-points): 3.5 min on 16 vCPUs (AMD EPYC).", "Together these used 60 vCPU-minutes."]}}